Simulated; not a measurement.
{"formula": "Na2PbUTe4", "space_group": "P2/m", "property": "relaxed structure and formation energy", "method": {"name": "r²SCAN+rVV10", "program": "dft", "known_error": "On compounds of Pa to Cm in our tests, with or without rVV10, it missed over 50 measured formation enthalpies by 0.07 to 0.08 eV per atom and 147 volumes by 2.2% on average. Its competing phases and elements may have used any of our builds. Put on one zero, their energies agreed within 0.13 meV per atom in nine of ten, but about one magnetic run in fifty ended in another state."}, "notes": ["A learned potential took the relaxation's first steps, and DFT finished it. No distortion of lower symmetry was looked for, except any that an order of spins or orbitals brings, so the crystal may be unstable against one.", "The values with spin–orbit coupling rest on a further run, with no atom moved and the spins started along c. All the others leave it out. With Pa to Cm we haven't tested the coupling's effect on the formation energy against measurement, and it can differ much between functionals and between programs.", "The hull is built from a list of measured and predicted phases of these elements, in the same method. Most of those were relaxed by a learned potential and then loosely by DFT, which in a few left the potential's cell as it was.", "In our tests the cohesive energies of Th to Cm missed by up to 1 eV per atom.", "Without spin–orbit coupling, which lowers free atoms of Tl, Pb, Bi and Po, the cohesive energy is too high.", "A label such as Na1 counts that element's sites, in the structure's order.", "The formation energy is relative to bcc Na, fcc Pb, α-U and trigonal Te.", "Our list of phases has no other structure of this formula, so none was compared.", "A partly filled 5f shell has several states in r²SCAN, and a calculation can end in one that is up to 0.1 eV per atom above the lowest, with another gap and another ranking of the magnetic orders.", "The moments on uranium are the spins alone, without the orbital moment, which opposes the spin and is usually as large or larger. The real moments on uranium, and their order, may be quite different, or they may vanish.", "Uranium has no stable isotope, so this crystal is radioactive.", "Its gap is called direct or indirect in the zone of the magnetic cell, which is twice as large as the crystal's primitive cell and folds its bands.", "Without spin–orbit coupling, the gap in r²SCAN+rVV10 of a compound of Pb, Bi or Po can be far wider than the real one, as it is in PbTe and Bi₂Te₃.", "r²SCAN+rVV10 can choose the wrong magnetic order, or give one to a crystal that really has none."], "values": {"formation_energy_eV_per_atom": -0.956, "energy_above_hull_meV_per_atom": 9, "cohesive_energy_eV_per_atom": 3.63, "band_gap_eV": 0.5, "gap_is_direct": false, "least_direct_gap_eV": 0.66, "density_g_per_cm3": 6.36, "volume_Å3_per_atom": 32.67, "magnetic_order": "antiferromagnetic", "kind_of_order_is_decided_in_this_method": true, "net_moment_μB_per_formula_unit": 0.0, "formation_energy_with_spin_orbit_eV_per_atom": -0.931, "band_gap_with_spin_orbit_eV": 0.45, "dimensions_of_bonding": 3, "is_polar": false, "nearest_neighbours_Å": {"U–Te": 3.03, "Na–Te": 3.17, "Pb–Te": 3.21}, "neighbours": {"Na1": "6 Te (4 at 3.29 and 2 at 3.35 Å) [NaTe₆ octahedron, angles 87 to 93°]", "Na2": "6 Te (2 at 3.17 and 4 at 3.19 Å) [NaTe₆ octahedron, angles 86 to 94°]", "Pb": "6 Te (2 at 3.21 and 4 at 3.22 Å) [PbTe₆ octahedron, angles 85 to 95°]", "U": "6 Te (2 at 3.03 and 4 at 3.12 Å) [UTe₆ octahedron]", "Te1": "1 U at 3.03 Å, 3 Na (2 at 3.19 and 1 at 3.35 Å) and 2 Pb at 3.22 Å", "Te2": "2 U at 3.12 Å, 3 Na (1 at 3.17 and 2 at 3.29 Å) and 1 Pb at 3.21 Å"}, "lowest_mixture_of_other_formulas": [{"formula": "Na2UTe3", "space_group": "C2/m", "share_of_atoms": 0.75, "formation_energy_eV_per_atom": -1.124, "structure_is_by_analogy": true}, {"formula": "PbTe", "space_group": "Fm-3m", "share_of_atoms": 0.25, "formation_energy_eV_per_atom": -0.489, "structure_is_from": "the Materials Project"}], "energy_above_that_mixture_meV_per_atom": 9}, "structure": {"cell": {"a": 7.761, "b": 4.522, "c": 7.886, "beta": 109.2}, "sites": [["Na", "1a", 0, 0, 0], ["Na", "1f", 0, 0.5, 0.5], ["Pb", "1e", 0.5, 0.5, 0], ["U", "1g", 0.5, 0, 0.5], ["Te", "2m", 0.2602, 0, 0.7352], ["Te", "2n", 0.262, 0.5, 0.2645]], "relaxed_in": "r²SCAN+rVV10", "before_relaxation": {"source": "a calculated one from the Alexandria database", "space_group": "P2/m", "cell": {"a": 7.874, "b": 4.535, "c": 7.969, "beta": 109.01}, "sites": [["Na", "1a", 0, 0, 0], ["Na", "1f", 0, 0.5, 0.5], ["Pb", "1e", 0.5, 0.5, 0], ["U", "1g", 0.5, 0, 0.5], ["Te", "2m", 0.2625, 0, 0.7346], ["Te", "2n", 0.2678, 0.5, 0.269]]}}, "notes_on_the_results": {"notes": ["Through its 6 Te, Na1 shares edges with 6 Na, 4 Pb and 2 U, and corners with 6 U. Through its 6 Te, Na2 shares edges with 6 Na, 2 Pb and 4 U, and corners with 6 Pb. Through its 6 Te, Pb shares edges with 6 Na, 2 Pb and 4 U, and corners with 6 Na. Through its 6 Te, U shares edges with 6 Na, 4 Pb and 2 U, and corners with 6 Na.", "Spin–orbit coupling changes the gap by at most a third, and on average narrows the direct gaps by under a third of the least one, so the bands are taken not to be inverted by it."]}, "run_times": {"relaxation_and_ground_state": ["The learned potential PET-OMat, first guess at the structure, which DFT may not use (8 atoms): 10 s on 4 vCPUs (AMD EPYC).", "r²SCAN+rVV10 single point, 4 runs (8 atoms, spin-polarised): from 75 s to 2.4 min (both of those: 80 k-points, light settings) on 4 vCPUs (Intel Xeon), summing to 6.5 min.", "r²SCAN+rVV10 single point, 11 runs (spin-polarised): from 23 s (8 atoms, 96 k-points, light settings) to 7.5 min (16 atoms, 72 k-points) on 16 vCPUs, summing to 25 min.", "r²SCAN+rVV10 relaxation, 3 runs (spin-polarised): from 82 s to 8.5 min (both of those: 16 atoms, 40 k-points, 2 steps) on 16 vCPUs, summing to 14 min.", "r²SCAN+rVV10 single point (8 atoms, 80 k-points, light settings): 17 s on 4 vCPUs (Intel Xeon).", "r²SCAN+rVV10 single point, 2 runs (16 atoms, spin-polarised, light settings): 17 s (40 k-points) and 29 s (48 k-points) on 16 vCPUs (Intel Xeon).", "r²SCAN+rVV10 single point with band energies, 3 runs (16 atoms, spin-polarised): from 1.8 min (72 k-points, bands at 49 k-points) to 2.3 min (72 k-points, bands at 99 k-points) on 16 vCPUs, summing to 6.0 min.", "r²SCAN+rVV10+SOC single point with band energies, 2 runs (16 atoms, 30 k-points): 77 s (bands at 10 k-points) and 90 s (with a search for the band edges over many further k-points) on 16 vCPUs (Intel Xeon).", "Together these used 13 vCPU-hours."]}}